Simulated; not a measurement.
{"formula": "TbFeO3", "space_group": "Pnma", "property": "altermagnetism and spin splitting", "method": {"name": "r²SCAN+U (U = 2.5 eV on Fe)", "program": "our DFT code", "known_error": "Its classing of a given order agreed with a second analysis for all 137 antiferromagnets in our tests, and r²SCAN overstated the largest splitting by 40% in the one metal that we set against photoemission (Yang et al., arXiv:2405.12575)."}, "notes": ["A mean splitting is over a k-mesh with points where symmetry allows no splitting, which in our tests made it typically 5% too low, and can hide most of a small one.", "The class leaves out the moments of the 4f electrons that are held in the core, and so holds only while those have no order of their own.", "The remaining notes are on the crystal's structure and ground state.", "Tb is calculated as trivalent, with its 4f electrons held in the core, so their moment and levels are left out. Its PAW file is pslibrary's, regenerated with an added f projector that was set by agreement with VASP.", "Tb's filled 4f level can really lie above the anions' bands, and narrow the gap greatly.", "In our tests on oxides, the gap in r²SCAN with a U missed measured ones by 0.5 eV on average, and was about as often too wide as too narrow.", "r²SCAN+U can choose the wrong magnetic order, or give one to a crystal that really has none."], "caution": "The crystal's structure or ground state is in some doubt; see the notes after the results.", "structure": {"cell": {"a": 5.61, "b": 7.638, "c": 5.297}, "sites": [["Tb", "4c", 0.0681, 0.25, 0.4812], ["Fe", "4a", 0, 0, 0], ["O", "4c", 0.462, 0.25, 0.6096], ["O", "8d", 0.1967, 0.5566, 0.6942]], "relaxed_in": "r²SCAN+U (U = 2.5 eV on Fe)", "starting_structure": "a measured one from the Crystallography Open Database"}, "values": {"is_altermagnet_without_4f_moments": true, "largest_spin_moment_within_a_sphere_without_4f_moments_μB": 3.93, "wave_type": "d", "mean_splitting_in_the_top_1_eV_of_filled_states_eV": 0.017, "mean_splitting_in_the_bottom_1_eV_of_empty_states_eV": 0.006, "largest_splitting_in_those_filled_states_eV": 0.108, "is_clearly_below_other_sorts_of_order": true, "best_other_order_less_best_altermagnet_meV_per_magnetic_atom": 29}, "ground_state": {"method": "r²SCAN+U", "program": "our DFT code", "energy_above_hull_meV_per_atom": 0, "magnetic_order_without_4f_moments": "antiferromagnetic"}, "notes_on_the_results": {"notes": ["In the calculated order, spins are opposed in all of the Fe–Fe pairs at 3.82 Å and in all at 3.86 Å. The real crystal's pattern can be another.", "It is an altermagnet, of d-wave type. No translation or inversion takes one spin's atoms to the other's, but a twofold screw rotation does. So the two spins' bands are split, with a sign that changes across two surfaces through Γ. Of the orders that were searched, the best that isn't an altermagnet lies 29 meV per Fe higher. That compares the best order of each sort on the structure and k-points of the search's rougher runs, and so leaves out what each gains by relaxing. An order that alternates from cell to cell is no altermagnet. For each of the 7 distinct ways to double the cell, the one that is most like this order was also run, with no atom moved from this order's own relaxed structure. The lowest of those, which alternates across the (010) planes, lies 31 meV per Fe higher. The energy that is given for the best other order counts the lowest of the doubled cells too.", "The splittings leave out spin–orbit coupling, and are between each band and the same band of the other spin at its k-point. The largest splitting found in the top 1 eV of the filled states is 0.11 eV, between −1.10 and −1.00 eV from the valence top, at a point near k = (0.5, 0.12, 0.25). Bands are paired in order of energy, which understates a splitting where they cross. Here k is in the reciprocal axes of the conventional cell.", "The remaining notes are on the crystal's structure and ground state.", "Learned potentials relaxed some other structures of this formula and put them higher, and DFT didn't calculate them, so one may still be lower."]}, "run_times": {"this_property": ["Our DFT code, r²SCAN+U single point, 8 runs (spin-polarised): from 12 s (20 atoms, 128 k-points) to 62 s (40 atoms, 4×4×4 k-mesh) on 16 vCPUs (AMD EPYC), summing to 6.0 min."]}}